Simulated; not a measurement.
{"formula": "Rb4Fe2O5", "space_group": "C2/c", "property": "orbital make-up of the electronic states", "method": {"name": "r²SCAN+U (U = 2.5 eV on Fe), with Löwdin's projections of the states", "program": "our DFT code", "known_error": "In our tests on eleven compounds of Cr to Ni, VASP's U, which acts on other orbitals than our DFT code's, gave the d states 1 to 9 points more of the valence edge, in one made the lowest empty state another band's, and moved the d states' centre up by up to 0.4 eV and the anion's p down by up to 0.6 in the five where those were compared, while another choice of orbitals often changes a share by 10 to 60% of itself."}, "notes": ["Our DFT code projects the states on free atoms' orbitals, made orthogonal by Löwdin's method, and our own script averages over energy, so counts and shares are approximate.", "A shell's centre is the mean energy of the middle 80% of its filled states, over all its element's atoms, and its marks are the means around their 10% and 90% points. Its count includes its share of the bonds, so a formally empty shell has one too.", "What a shell has below the lowest energy that is counted, as in the 2s bands of N, O and F, is left out, so its count can be short.", "Energies are from the valence-band top, and states are counted down to −12 eV, or −17 for Rb 4p. A shell may have gaps between its marks, so its centre is a mean and needn't be a level. Weight in a distant band can pull a mark far out, and the centre too.", "The U lowers the filled states of the shell that it acts on and raises the empty ones, so these figures depend on its size.", "The shares of the highest filled and the lowest empty state are means over any states that are degenerate with them. Those within 0.3 eV can differ, since a flatter band nearby can outweigh that state.", "These states are calculated without spin–orbit coupling, which would split Rb 4p.", "The remaining notes are on the crystal's structure and ground state.", "In our tests on oxides, the gap in r²SCAN with a U missed measured ones by 0.5 eV on average, and was about as often too wide as too narrow.", "r²SCAN+U can choose the wrong magnetic order, or give one to a crystal that really has none."], "caution": "Some of these results are doubtful; see the notes after them.", "structure": {"cell": {"a": 7.122, "b": 17.53, "c": 7.255, "beta": 104.42}, "sites": [["Rb", "4e", 0, 0.0216, 0.25], ["Rb", "4e", 0, 0.4632, 0.25], ["Rb", "8f", 0.1466, 0.3211, 0.6133], ["Fe", "8f", 0.1494, 0.1549, 0.9032], ["O", "4c", 0.25, 0.25, 0], ["O", "8f", 0.1284, 0.1481, 0.6324], ["O", "8f", 0.2172, 0.4228, 0.9578]], "relaxed_in": "r²SCAN+U (U = 2.5 eV on Fe)", "starting_structure": "a calculated one from the Materials Project"}, "values": {"filled_shells": {"Rb 4p": {"electrons_per_atom": 6.0, "centre_eV": -10.34, "lower_mark_eV": -10.8, "upper_mark_eV": -9.8}, "Fe 3d": {"electrons_per_atom": 5.8, "centre_eV": -4.66, "lower_mark_eV": -5.9, "upper_mark_eV": -0.9}, "O 2p": {"electrons_per_atom": 5.3, "centre_eV": -1.77, "lower_mark_eV": -4.3, "upper_mark_eV": -0.2}}, "shares_within_0.3_eV_of_the_valence_band_top_percent": {"O 2p": 77, "Fe 3d": 18, "the rest": 5}, "shares_within_0.3_eV_of_the_conduction_band_bottom_percent": {"Fe 3d": 45, "O 2p": 9, "the rest": 46}, "shares_of_the_highest_filled_state_percent": {"O 2p": 80, "Fe 3d": 16, "the rest": 4}, "shares_of_the_lowest_empty_state_percent": {"Fe 3d": 19, "O 2p": 5, "the rest": 77}}, "ground_state": {"method": "r²SCAN+U", "program": "our DFT code", "energy_above_hull_meV_per_atom": 0, "magnetic_order": "antiferromagnetic"}, "notes_on_the_results": {"notes": ["The highest energy at which Rb 4p holds most of the states is −9.73 eV, and the next band begins 3.70 eV above that.", "The rest of the states lies in shells that aren't named, such as most elements' outer s, or in no orbital, as between the atoms. At the conduction-band bottom it is so large that the named shells are a poor description. Most metals' empty p shells aren't projected on, so their neighbours' counts and shares take in part of that weight.", "The remaining notes are on the crystal's structure and ground state.", "Learned potentials relaxed some other structures of this formula and put them higher, and DFT didn't calculate them, so one may still be lower."]}, "run_times": {"this_property": ["Our DFT code, r²SCAN+U single point with density of states (22 atoms, 4×4×4 k-mesh, 648-point k-mesh for the density of states, spin-polarised): 7.8 min on 16 vCPUs (AMD EPYC)."]}}